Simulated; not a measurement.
{"formula": "Ca3Au2Ga9", "space_group": "Immm", "property": "relaxed structure and formation energy", "method": {"name": "r²SCAN", "program": "dft", "known_error": "On alloys and other crystals with few anions or none in our tests, it missed measured formation enthalpies by 0.05 eV per atom and volumes by 1.5% on average. Its competing phases and elements may have used any of our builds. Put on one zero, their energies agreed within 0.13 meV per atom in nine of ten, but about one magnetic run in fifty ended in another state."}, "notes": ["The values with spin–orbit coupling rest on a further run, with no atom moved. All the others leave it out.", "The hull is built from a list of measured and predicted phases of these elements, in the same method. Most of those were relaxed by a learned potential and then loosely by DFT, which in a few left the potential's cell as it was.", "In our tests the cohesive energies of 22 transition metals missed by 0.4 eV per atom on average, and a compound carries its elements' errors in proportion.", "The states at the Fermi level are averaged over about 0.1 eV.", "A label such as Ca1 counts that element's sites, in the structure's order.", "The formation energy is relative to fcc Ca, fcc Au and α-Ga.", "Our list of phases has no other structure of this formula, so none was compared."], "structure": {"cell": {"a": 4.326, "b": 9.719, "c": 12.741}, "sites": [["Ca", "2a", 0, 0, 0], ["Ca", "4i", 0, 0, 0.3052], ["Au", "4h", 0, 0.1964, 0.5], ["Ga", "2d", 0.5, 0, 0.5], ["Ga", "8l", 0, 0.2785, 0.1436], ["Ga", "8l", 0, 0.3699, 0.3395]], "relaxed_in": "r²SCAN", "before_relaxation": {"source": "a calculated one from the Alexandria database", "space_group": "Immm", "cell": {"a": 4.408, "b": 9.783, "c": 12.865}, "sites": [["Ca", "2a", 0, 0, 0], ["Ca", "4i", 0, 0, 0.3028], ["Au", "4h", 0, 0.191, 0.5], ["Ga", "2d", 0.5, 0, 0.5], ["Ga", "8l", 0, 0.279, 0.1444], ["Ga", "8l", 0, 0.3693, 0.3408]]}}, "values": {"formation_energy_eV_per_atom": -0.499, "energy_above_hull_meV_per_atom": 43, "cohesive_energy_eV_per_atom": 3.26, "band_gap_eV": 0.0, "states_at_fermi_level_per_eV_per_atom": 0.23, "unenhanced_sommerfeld_coefficient_mJ_per_K2_per_mol_of_atoms": 0.55, "density_g_per_cm3": 7.08, "volume_Å3_per_atom": 19.13, "magnetic_order": "none", "formation_energy_with_spin_orbit_eV_per_atom": -0.504, "band_gap_with_spin_orbit_eV": 0.0, "states_at_fermi_level_with_spin_orbit_per_eV_per_atom": 0.24, "dimensions_of_bonding": 3, "is_polar": false, "nearest_neighbours_Å": {"Ga–Ga": 2.53, "Au–Ga": 2.65, "Ca–Ga": 3.11}, "neighbours": {"Ca1": "12 Ga (8 at 3.23 and 4 at 3.27 Å) and 4 Au at 3.66 Å", "Ca2": "12 Ga at 3.11 to 3.40 Å and 2 Au at 3.13 Å", "Au": "8 Ga (2 at 2.65, 4 at 2.84 and 2 at 2.88 Å) and 4 Ca (2 at 3.13 and 2 at 3.66 Å)", "Ga1": "4 Ga at 2.82 Å, 4 Au at 2.88 Å and 4 Ca at 3.29 Å [cuboctahedron]", "Ga2": "4 Ga (2 at 2.61, 1 at 2.65 and 1 at 2.82 Å), 2 Au at 2.84 Å and 4 Ca (2 at 3.12, 1 at 3.27 and 1 at 3.40 Å)", "Ga3": "4 Ga (1 at 2.53, 2 at 2.61 and 1 at 2.65 Å), 1 Au at 2.65 Å and 4 Ca (2 at 3.11 and 2 at 3.23 Å)"}, "shortest_distances_of_other_pairs_Å": {"Au–Au": 3.82, "Ca–Ca": 3.89}, "lowest_mixture_of_other_formulas": [{"formula": "CaAuGa3", "space_group": "Cmcm", "share_of_atoms": 0.536, "formation_energy_eV_per_atom": -0.56, "structure_is_by_analogy": true}, {"formula": "Ca2AuGa7", "space_group": "P4mm", "share_of_atoms": 0.357, "formation_energy_eV_per_atom": -0.498, "structure_is_from": "the Materials Project"}, {"formula": "CaGa2", "space_group": "P6_3/mmc", "share_of_atoms": 0.107, "formation_energy_eV_per_atom": -0.601, "structure_is_from": "the Materials Project"}], "energy_above_that_mixture_meV_per_atom": 43}, "notes_on_the_results": {"notes": ["DFT reaches this structure both by itself and after a learned potential has taken the relaxation's first steps. No distortion of lower symmetry was looked for, except any that an order of spins or orbitals brings, so the crystal may be unstable against one.", "No moments survive from a start with parallel spins."]}, "run_times": {"relaxation_and_ground_state": ["The learned potential PET-MAD, first guess at the structure, which DFT may not use (14 atoms): 12 s on 4 vCPUs (AMD EPYC).", "r²SCAN single point, 3 runs (14 atoms): from 16 s (40 k-points, spin-polarised) to 17 s (135 k-points, light settings) on 4 vCPUs (AMD EPYC), summing to 50 s.", "r²SCAN single point, 2 runs (14 atoms): 9 s (135 k-points, spin-polarised, light settings) and 12 s (324 k-points) on 16 vCPUs (AMD EPYC).", "r²SCAN relaxation, 4 runs (14 atoms): from 7 s (72 k-points, 5 steps) to 26 s (324 k-points, 6 steps) on 16 vCPUs, summing to 75 s.", "r²SCAN single point with band energies (14 atoms, 160 k-points, bands at 135 k-points): 23 s on 16 vCPUs (AMD EPYC).", "r²SCAN single point with density of states (14 atoms, 81 k-points, 648-point k-mesh for the density of states): 16 s on 16 vCPUs (AMD EPYC).", "r²SCAN+SOC single point with density of states (14 atoms, 81 k-points, 648-point k-mesh for the density of states): 50 s on 16 vCPUs (AMD EPYC).", "Together these used 53 vCPU-minutes."]}}